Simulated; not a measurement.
{"subject": "A step of wet etching: the Si–Si bond of Si(SiH₃)₃–SiH₃, attacked in water by water, helped by NH₃, with 3 further water molecules", "context": "The cluster is a free molecule that stands for one site of silicon, with no lattice to hold it. The etchant is met in ammonia and the SC-1 clean. Clusters and etchants are crossed systematically, so this needn't be a workable etch, and one step's rate isn't a film's etch rate.", "cluster_smiles": "[SiH3][Si:1]([SiH3])([SiH3])[SiH3:2]", "etchant_smiles": "[OH2:3].N", "numbered_atoms": "1 is the centre, 2 leaves it, and 3 or an atom like it attacks. Protons on N, O, S and halogens are free to move, so the names are of the starting forms.", "total_charge": 0, "method": {"search": "A learned potential (OrbMol-v2), with a correction for the solvent that we fitted to DFT, searched at random for the complexes, intermediates and saddles, with protons passing directly or by way of the other molecules. It kept only paths on which the named etchant breaks the named bond, though a water may bind the centre too, and which leave the cluster's other bonds whole. So an attack by another of the molecules, on another bond or on a capping group may be faster. Most of that search ran on a quicker network that we taught to copy the potential, which then refined the lowest. All structures are closed shells, so no path by way of radicals, or of the solid's own electrons and holes, was searched.", "structures_and_vibrations": "B3LYP-D4 in PySCF, in a C-PCM continuum of water with SMD's radii (but at least 2 Å for metals), then converged the lowest candidates, followed each saddle downhill to both its ends by relaxations in short steps, and gave the vibrations, by differences of its forces. Its basis is def2-SVP on H to F, and def2-TZVP on heavier atoms without the main groups' f functions, with diffuse functions on N, chalcogens and halogens. Every structure, vibration and energy here is from DFT or beyond. ", "energies": "Final energies are single points by PySCF, in the def2-TZVPD basis with density fitting, in SMD's continuum of water at 25 °C, with SMD18's radii for Br and I and at least 2 Å for each metal. Elements past Kr have def2's scalar-relativistic core potentials, and there is no other relativity, no spin–orbit coupling and no counterpoise correction. The second continuum is C-PCM, with 1.2 times the van der Waals radii (1.32 Å for H, and at least 2.4 Å for metals) and no surface tensions. The values in a vacuum are on the same structures. There most ions with two or more negative charges don't bind their last electrons, which only the basis holds in. CCSD(T) is a composite estimate of its basis limit in a vacuum, with ωB97M-V's solvation energy added: Hartree–Fock in quadruple zeta, MP2's correlation extrapolated from triple and quadruple zeta (both by PySCF), and Psi4's DLPNO-CCSD(T) less its local MP2 in triple zeta, with its normal cut-offs, but for a tight one on pairs and looser ones on triples. The bases are jun-cc-pV(n+d)Z for H, B to F and Al to Cl, cc-pwCVnZ for the d block, and aug-cc-pwCVnZ less its highest diffuse shell for the heavier p block, with core potentials from Cu on. The d block's outer cores and the heavier p block's d shells are correlated, and other cores are frozen. On 14 small reactions of ours, the local approximation was 0.014 eV (0.6% of their mean size) from canonical CCSD(T) on average, and at most 0.04 eV (3%), and bound every complex a little too weakly.", "charges_and_bond_orders": "Charges, Wiberg's bond orders (both in intrinsic atomic orbitals) and frontier levels are ωB97M-V's in SMD. Atoms are numbered by their lines in that point's own structure, and angles are in degrees.", "free_energies": "A free energy adds to each method's energy the zero-point and thermal terms of a rigid rotor and harmonic oscillator, with Grimme's free-rotor entropy for soft modes, at 1 mol/L. Each state is the lowest arrangement that was found for it, with no symmetry number or entropy of conformers, so values are for one bond. Changes of conformer and of hydrogen bonds, the moves of protons away from an intermediate's centre or within the reactants' and products' complexes, and a metal's uptake of water are all taken to be fast.", "barriers_and_rates": "The barrier is the largest rise in free energy along the path, from the separate reactants, their complex, or any intermediate that is reached before that rise's top. B3LYP-D4, with estimated thermal terms, judges which minima off the path are so reached. But where such a minimum seemed deep enough to raise the barrier, and its way in lay within about 30 kJ/mol of that top, ωB97M-V at 25 °C settles it for all methods. Every method's barrier is along the path that is lowest by ωB97M-V, which needn't be its own lowest. Rates are Eyring's, with no tunnelling or recrossing. The continuum is that of pure water at 25 °C at every temperature, which is a rough stand-in for a hot or concentrated bath, and its own entropy is counted in the energy. Bringing molecules together costs a gas's entropy here, so a barrier from the separate reactants probably grows too fast with temperature, by roughly 15 kJ/mol in 100 K, and these rates give no reliable activation energy."}, "known_errors": "These calculations missed their check against measurements, in every method. On 31 measured rates of molecules in water, ωB97M-V's barriers are 13 kJ/mol (17%) off on average, which is over a hundredfold in rate. It orders 49 of 53 clearly different pairs of molecules' rates rightly, but its differences are about as far off as the measured ones are large. Against 19 etch rates of Si, Ge and their compounds, each taken as one site's barrier, it's 27 kJ/mol (30%) off, and orders only 16 of 21 clear pairs rightly, so it doesn't predict selectivities. Its 22 activation energies are 30 kJ/mol (51%) too low on average. No molecule tested an oxidation, fluoride's attack on Si, or any bond of Si or Ge but Si–O, and nothing tested HfO₂, ZrO₂, a low-k film or any III–V compound but AlN. For Si–Si and Si–H bonds, ωB97M-V's barriers are 4 kJ/mol (5%) off on average against five etch rates of silicon, in baths with no oxidant. Water's own path also runs in such a bath, so a barrier above water's doesn't mean that this etchant slows the step. In our own tests, three new searches in place of the one, with an earlier and less thorough way of following them up, moved 102 barriers by 4 kJ/mol (6%) on average, 13 of them by over 10, and by at most 26. Converging and vibrating the structures again in a triple-zeta basis on every atom moved 21 smaller cases' barriers by 1.2 kJ/mol (1.4%) on average, and by at most 4. The forces leave out the grid's response. Adding it, on a finer grid, moved 34 structures' free energies by 0.3 kJ/mol on average (0.4% of a typical barrier), and by at most 3.", "separate_reactants": {"about": "The zero of every level is the cluster alone at 1 mol/L, and the etchant together with its waters at 1 mol/L, each in the continuum.", "cluster": {"centre": "Si2", "centre's_charge": -0.2, "centre's_neighbours": [{"atoms": "Si2–Si5", "group": "SiH₃, which leaves", "length_ang": 2.345, "bond_order": 0.99, "charge": 0.43}, {"atoms": "Si2–Si1", "group": "SiH₃", "length_ang": 2.344, "bond_order": 0.99, "charge": 0.43, "angle_from_the_leaving_atom": 109}, {"atoms": "Si2–Si3", "group": "SiH₃", "length_ang": 2.345, "bond_order": 0.99, "charge": 0.43, "angle_from_the_leaving_atom": 109}, {"atoms": "Si2–Si4", "group": "SiH₃", "length_ang": 2.344, "bond_order": 0.99, "charge": 0.43, "angle_from_the_leaving_atom": 109}], "highest_filled_eV": -9.749, "lowest_empty_eV": 0.969}, "etchant_with_its_waters": {"molecules": "NH₃ + 4 H₂O", "highest_filled_eV": -10.638, "imaginary_modes_counted_as_real_per_cm": ["34i"]}}, "mechanism": "associative: the centre takes a new group, and the bond breaks afterwards", "lowest_path_found": [{"point": "the reactants' complex", "molecules": "Si₅H₁₂ + NH₃ + 4 H₂O", "free_energy_at_25_C_kJ_per_mol": {"ωB97M-V": 30.5, "PBE0-D3(BJ)": 28.3, "r²SCAN-D4": 30.9, "LC-ωPBE-D3(BJ)": 28.4, "ωB97M-V in C-PCM": 41.5}, "energy_without_thermal_terms_by_ωB97M-V_kJ_per_mol": -26.4, "centre": "Si2", "centre's_charge": -0.2, "centre's_neighbours": [{"atoms": "Si2–Si5", "group": "SiH₃, which leaves", "length_ang": 2.344, "bond_order": 0.99, "charge": 0.42}, {"atoms": "Si2–Si1", "group": "SiH₃", "length_ang": 2.345, "bond_order": 0.99, "charge": 0.42, "angle_from_the_leaving_atom": 110}, {"atoms": "Si2–Si3", "group": "SiH₃", "length_ang": 2.345, "bond_order": 0.99, "charge": 0.43, "angle_from_the_leaving_atom": 108}, {"atoms": "Si2–Si4", "group": "SiH₃", "length_ang": 2.345, "bond_order": 0.99, "charge": 0.42, "angle_from_the_leaving_atom": 110}]}, {"point": "saddle 1", "what": "Between the two ends of its descents, Si2–O6 forms and H27 moves from O6 to N7.", "unstable_mode_per_cm": "58i", "that_mode_mostly_changes": ["Si2–O6"], "free_energy_at_25_C_kJ_per_mol": {"ωB97M-V": 86.1, "PBE0-D3(BJ)": 83.4, "r²SCAN-D4": 82.5, "LC-ωPBE-D3(BJ)": 89.5, "ωB97M-V in C-PCM": 88.0}, "energy_without_thermal_terms_by_ωB97M-V_kJ_per_mol": 20.9, "centre": "Si2", "centre's_charge": 0.13, "centre's_neighbours": [{"atoms": "Si2–Si5", "group": "SiH₃, which leaves", "length_ang": 2.347, "bond_order": 0.96, "charge": 0.38}, {"atoms": "Si2–Si1", "group": "SiH₃", "length_ang": 2.347, "bond_order": 0.96, "charge": 0.37, "angle_from_the_leaving_atom": 120}, {"atoms": "Si2–Si3", "group": "SiH₃", "length_ang": 2.481, "bond_order": 0.79, "charge": 0.17, "angle_from_the_leaving_atom": 92}, {"atoms": "Si2–Si4", "group": "SiH₃", "length_ang": 2.349, "bond_order": 0.96, "charge": 0.38, "angle_from_the_leaving_atom": 120}, {"atoms": "Si2–O6", "group": "OH", "length_ang": 2.025, "bond_order": 0.27, "charge": -0.89, "hydrogen_bonds_accepted": 2, "angle_from_the_leaving_atom": 89}], "other_changing_bonds": [{"atoms": "N7–H27", "length_ang": 1.071, "bond_order": 0.72}]}, {"point": "intermediate 1", "what": "an adduct", "molecules": "Si₅H₁₃O⁻ + NH₄⁺ + 3 H₂O", "free_energy_at_25_C_kJ_per_mol": {"ωB97M-V": 77.1, "PBE0-D3(BJ)": 74.5, "r²SCAN-D4": 74.5, "LC-ωPBE-D3(BJ)": 82.2, "ωB97M-V in C-PCM": 78.4}, "energy_without_thermal_terms_by_ωB97M-V_kJ_per_mol": 13.4, "centre": "Si2", "centre's_charge": 0.23, "centre's_neighbours": [{"atoms": "Si2–Si5", "group": "SiH₃, which leaves", "length_ang": 2.344, "bond_order": 0.96, "charge": 0.36}, {"atoms": "Si2–Si1", "group": "SiH₃", "length_ang": 2.343, "bond_order": 0.96, "charge": 0.36, "angle_from_the_leaving_atom": 121}, {"atoms": "Si2–Si3", "group": "SiH₃", "length_ang": 2.341, "bond_order": 0.96, "charge": 0.36, "angle_from_the_leaving_atom": 119}, {"atoms": "Si2–Si4", "group": "SiH₃", "length_ang": 2.595, "bond_order": 0.66, "charge": 0.09, "angle_from_the_leaving_atom": 85}, {"atoms": "Si2–O9", "group": "OH", "length_ang": 1.89, "bond_order": 0.36, "charge": -0.88, "hydrogen_bonds_accepted": 2, "angle_from_the_leaving_atom": 92}], "imaginary_modes_counted_as_real_per_cm": ["10i"]}, {"point": "saddle 2", "what": "Between the two ends of its descents, Si2–Si5 breaks.", "unstable_mode_per_cm": "70i", "that_mode_mostly_changes": ["Si2–Si5"], "free_energy_at_25_C_kJ_per_mol": {"ωB97M-V": 110.5, "PBE0-D3(BJ)": 106.6, "r²SCAN-D4": 107.6, "LC-ωPBE-D3(BJ)": 121.9, "ωB97M-V in C-PCM": 112.8}, "energy_without_thermal_terms_by_ωB97M-V_kJ_per_mol": 50.4, "centre": "Si2", "centre's_charge": 0.41, "centre's_neighbours": [{"atoms": "Si2–Si5", "group": "SiH₃, which leaves", "length_ang": 2.929, "bond_order": 0.37, "charge": -0.1}, {"atoms": "Si2–Si1", "group": "SiH₃", "length_ang": 2.336, "bond_order": 0.96, "charge": 0.35, "angle_from_the_leaving_atom": 81}, {"atoms": "Si2–Si3", "group": "SiH₃", "length_ang": 2.402, "bond_order": 0.82, "charge": 0.26, "angle_from_the_leaving_atom": 174}, {"atoms": "Si2–Si4", "group": "SiH₃", "length_ang": 2.338, "bond_order": 0.96, "charge": 0.36, "angle_from_the_leaving_atom": 83}, {"atoms": "Si2–O6", "group": "OH", "length_ang": 1.725, "bond_order": 0.62, "charge": -0.84, "hydrogen_bonds_accepted": 2, "angle_from_the_leaving_atom": 82}], "other_imaginary_modes_counted_as_real_per_cm": ["19i"]}, {"point": "intermediate 2", "what": "an intermediate with the bond broken and a new group on the centre", "molecules": "Si₄H₁₀O + SiH₃⁻ + NH₄⁺ + 3 H₂O", "free_energy_at_25_C_kJ_per_mol": {"ωB97M-V": 97.2, "PBE0-D3(BJ)": 96.1, "r²SCAN-D4": 90.0, "LC-ωPBE-D3(BJ)": 110.4, "ωB97M-V in C-PCM": 101.7}, "energy_without_thermal_terms_by_ωB97M-V_kJ_per_mol": 41.1, "centre": "Si2", "centre's_charge": 0.48, "centre's_neighbours": [{"atoms": "Si2–Si5", "group": "SiH₃, which leaves", "length_ang": 4.144, "bond_order": 0.03, "charge": -0.18}, {"atoms": "Si2–Si1", "group": "SiH₃", "length_ang": 2.352, "bond_order": 0.96, "charge": 0.36, "angle_from_the_leaving_atom": 127}, {"atoms": "Si2–Si3", "group": "SiH₃", "length_ang": 2.354, "bond_order": 0.96, "charge": 0.35, "angle_from_the_leaving_atom": 68}, {"atoms": "Si2–Si4", "group": "SiH₃", "length_ang": 2.352, "bond_order": 0.96, "charge": 0.36, "angle_from_the_leaving_atom": 122}, {"atoms": "Si2–O6", "group": "OH", "length_ang": 1.676, "bond_order": 0.74, "charge": -0.87, "hydrogen_bonds_accepted": 2, "angle_from_the_leaving_atom": 43}]}, {"point": "saddle 3", "what": "Between the two ends of its descents, H24 moves from O6 to Si5.", "unstable_mode_per_cm": "515i", "that_mode_mostly_changes": ["Si5–H24", "O6–H24"], "free_energy_at_25_C_kJ_per_mol": {"ωB97M-V": 93.4, "PBE0-D3(BJ)": 90.2, "r²SCAN-D4": 82.1, "LC-ωPBE-D3(BJ)": 104.6, "ωB97M-V in C-PCM": 95.6}, "energy_without_thermal_terms_by_ωB97M-V_kJ_per_mol": 47.3, "note": "By ωB97M-V, with the thermal terms, it lies under a neighbouring minimum, and so is no barrier from that side.", "centre": "Si2", "centre's_charge": 0.49, "centre's_neighbours": [{"atoms": "Si2–Si5", "group": "SiH₃, which leaves", "length_ang": 4.083, "bond_order": 0.03, "charge": -0.09}, {"atoms": "Si2–Si1", "group": "SiH₃", "length_ang": 2.353, "bond_order": 0.96, "charge": 0.35, "angle_from_the_leaving_atom": 125}, {"atoms": "Si2–Si3", "group": "SiH₃", "length_ang": 2.357, "bond_order": 0.96, "charge": 0.34, "angle_from_the_leaving_atom": 69}, {"atoms": "Si2–Si4", "group": "SiH₃", "length_ang": 2.353, "bond_order": 0.96, "charge": 0.35, "angle_from_the_leaving_atom": 125}, {"atoms": "Si2–O6", "group": "OH", "length_ang": 1.666, "bond_order": 0.76, "charge": -0.89, "hydrogen_bonds_accepted": 2, "angle_from_the_leaving_atom": 43}], "other_changing_bonds": [{"atoms": "Si5–H24", "length_ang": 1.946, "bond_order": 0.42}, {"atoms": "O6–H24", "length_ang": 1.139, "bond_order": 0.49}], "other_imaginary_modes_counted_as_real_per_cm": ["7i"]}, {"point": "the products' complex", "molecules": "Si₄H₉O⁻ + SiH₄ + NH₄⁺ + 3 H₂O", "free_energy_at_25_C_kJ_per_mol": {"ωB97M-V": -15.4, "PBE0-D3(BJ)": -2.9, "r²SCAN-D4": -16.6, "LC-ωPBE-D3(BJ)": -8.5, "ωB97M-V in C-PCM": -7.6}, "energy_without_thermal_terms_by_ωB97M-V_kJ_per_mol": -67.0, "centre": "Si2", "centre's_charge": 0.56, "centre's_neighbours": [{"atoms": "Si2–Si5", "group": "SiH₄, which leaves", "length_ang": 4.498, "bond_order": 0, "charge": 0.56}, {"atoms": "Si2–Si1", "group": "SiH₃", "length_ang": 2.363, "bond_order": 0.93, "charge": 0.32}, {"atoms": "Si2–Si3", "group": "SiH₃", "length_ang": 2.36, "bond_order": 0.94, "charge": 0.32}, {"atoms": "Si2–Si4", "group": "SiH₃", "length_ang": 2.364, "bond_order": 0.93, "charge": 0.32}, {"atoms": "Si2–O6", "group": "O", "length_ang": 1.622, "bond_order": 0.88, "charge": -1.01, "hydrogen_bonds_accepted": 3}]}], "barrier": {"at_25_C_kJ_per_mol": {"ωB97M-V": 110.5, "PBE0-D3(BJ)": 106.6, "r²SCAN-D4": 107.6, "LC-ωPBE-D3(BJ)": 121.9, "ωB97M-V in C-PCM": 112.8}, "range_over_the_methods_kJ_per_mol": 15.3, "that_range_as_percent_of_ωB97M-V's_barrier": 14, "by_ωB97M-V_it_runs": "from the separate reactants to saddle 2", "its_parts_by_ωB97M-V_kJ_per_mol": {"energy_in_a_vacuum": 98.1, "the_continuum": -47.7, "zero_point_energy": 6.2, "thermal_enthalpy": -0.6, "minus_T_times_entropy": 54.4}, "the_same_rise_by_the_structures'_B3LYP-D4_kJ_per_mol": 123.5}, "rates": [{"celsius": 25, "barrier_by_ωB97M-V_kJ_per_mol": 110.5, "log10_of_the_rate_per_second_with_1_mol_per_L_of_etchant": {"ωB97M-V": -6.6, "PBE0-D3(BJ)": -5.9, "r²SCAN-D4": -6.0, "LC-ωPBE-D3(BJ)": -8.6, "ωB97M-V in C-PCM": -7.0}, "log10_of_the_dilute_rate_constant_from_the_separate_reactants_by_ωB97M-V_L_per_mol_s": -6.6}, {"celsius": 80, "barrier_by_ωB97M-V_kJ_per_mol": 120.4, "log10_of_the_rate_per_second_with_1_mol_per_L_of_etchant": {"ωB97M-V": -4.9, "PBE0-D3(BJ)": -4.4, "r²SCAN-D4": -4.5, "LC-ωPBE-D3(BJ)": -6.6, "ωB97M-V in C-PCM": -5.3}}], "another_path": {"mechanism": "associative: the centre takes a new group, and the bond breaks afterwards", "points": ["the reactants' complex", "saddle 1", "intermediate 1", {"point": "saddle 4", "what": "Between the two ends of its descents, Si2–Si5 breaks and H24 moves from O6 to Si5.", "unstable_mode_per_cm": "77i", "that_mode_mostly_changes": ["Si2–Si5"], "free_energy_at_25_C_kJ_per_mol": {"ωB97M-V": 113.1, "PBE0-D3(BJ)": 109.6, "r²SCAN-D4": 110.7, "LC-ωPBE-D3(BJ)": 124.6, "ωB97M-V in C-PCM": 114.4}, "energy_without_thermal_terms_by_ωB97M-V_kJ_per_mol": 51.9, "centre": "Si2", "centre's_charge": 0.41, "centre's_neighbours": [{"atoms": "Si2–Si5", "group": "SiH₃, which leaves", "length_ang": 2.943, "bond_order": 0.36, "charge": -0.11}, {"atoms": "Si2–Si1", "group": "SiH₃", "length_ang": 2.4, "bond_order": 0.83, "charge": 0.26, "angle_from_the_leaving_atom": 174}, {"atoms": "Si2–Si3", "group": "SiH₃", "length_ang": 2.335, "bond_order": 0.96, "charge": 0.35, "angle_from_the_leaving_atom": 81}, {"atoms": "Si2–Si4", "group": "SiH₃", "length_ang": 2.338, "bond_order": 0.96, "charge": 0.36, "angle_from_the_leaving_atom": 82}, {"atoms": "Si2–O6", "group": "OH", "length_ang": 1.724, "bond_order": 0.62, "charge": -0.84, "hydrogen_bonds_accepted": 2, "angle_from_the_leaving_atom": 82}]}, "the products' complex"], "barrier_at_25_C_kJ_per_mol": {"ωB97M-V": 113.1, "PBE0-D3(BJ)": 109.6, "r²SCAN-D4": 110.7, "LC-ωPBE-D3(BJ)": 124.6, "ωB97M-V in C-PCM": 114.4}}, "net_reaction": {"about": "That bond's reaction with the neutral reagent, between separate molecules in the continuum with no explicit water, each at 1 mol/L but for water, which is pure. Against eight measured equilibria, ωB97M-V's net reactions are 28 kJ/mol (109%) too favourable for the four in which HF replaces a borate's OH, and 6 (47%) off on average for the rest.", "smiles": "O + [SiH3][Si]([SiH3])([SiH3])[SiH3] >> O[Si]([SiH3])([SiH3])[SiH3] + [SiH4]", "free_energy_at_25_C_kJ_per_mol": {"ωB97M-V": -47.2, "PBE0-D3(BJ)": -25.9, "r²SCAN-D4": -39.5, "LC-ωPBE-D3(BJ)": -32.0, "CCSD(T)": -39.0, "ωB97M-V in C-PCM": -51.3}, "energy_without_thermal_terms_by_ωB97M-V_kJ_per_mol": -28.8}, "other_saddles_or_held_points": {"about": "These are the structures' own B3LYP-D4 energies, with no thermal terms, above the reactants' complex. None is on the paths above.", "list": [{"between": ["the reactants' complex", "the products' complex"], "is_a_saddle": true, "energy_kJ_per_mol": 167.6, "changing_bonds_ang": ["Si–Si 2.93"]}]}, "starts_in_the_search": 31024, "series": ["Si–SiH₃, with H or SiH₃ on the centre, in which what changes is the number of SiH₃ groups on the centre", "Si–SiH₃, with OH or SiH₃ on the centre, in which what changes is the number of SiH₃ groups on the centre", "Si–SiH₃, with F or SiH₃ on the centre, in which what changes is the number of SiH₃ groups on the centre", "Si–SiH₃, with SiH₃ or OSiH₃ on the centre, in which what changes is the number of OSiH₃ groups on the centre", "Si(SiH₃)₃–SiH₃ with each etchant"], "structures_ang": {"the separate cluster": ["Si -1.645 -0.179 1.660", "Si 0.002 0.001 0.002", "Si -0.176 2.089 -1.051", "Si 2.125 -0.210 0.975", "Si -0.302 -1.699 -1.583", "H -1.563 -1.501 2.335", "H -2.999 -0.040 1.061", "H -1.471 0.885 2.684", "H 0.858 2.225 -2.111", "H 0.011 3.185 -0.065", "H -1.516 2.241 -1.677", "H 2.344 0.861 1.983", "H 2.256 -1.527 1.652", "H 3.184 -0.105 -0.063", "H -1.643 -1.584 -2.216", "H 0.732 -1.605 -2.648", "H -0.197 -3.035 -0.939"], "the reactants' complex": ["Si 1.891 -1.822 0.725", "Si -0.413 -2.021 0.338", "Si -0.882 -4.201 -0.390", "Si -1.585 -1.618 2.329", "Si -1.095 -0.518 -1.327", "O -1.225 3.869 -0.931", "N 2.275 1.057 -2.361", "O 0.400 2.060 1.851", "O -2.257 2.459 1.322", "O 1.391 2.888 -0.559", "H 2.641 -1.881 -0.559", "H 2.372 -2.918 1.606", "H 2.194 -0.522 1.382", "H -0.477 -5.193 0.640", "H -0.146 -4.500 -1.647", "H -2.338 -4.361 -0.651", "H -1.307 -2.696 3.315", "H -3.049 -1.585 2.068", "H -1.182 -0.320 2.927", "H -0.449 -0.867 -2.621", "H -0.731 0.874 -0.976", "H -2.570 -0.596 -1.502", "H -1.682 3.400 -0.201", "H -1.329 2.215 1.563", "H 1.731 2.200 -1.224", "H 3.141 1.363 -2.811", "H 0.823 2.302 0.989", "H 1.591 0.915 -3.108", "H 2.465 0.134 -1.962", "H 0.688 1.153 2.030", "H -2.686 1.623 1.088", "H -0.296 3.557 -0.860", "H 2.095 3.549 -0.482"], "saddle 1": ["Si -1.499 0.391 0.947", "Si -0.753 -1.358 -0.428", "Si -2.819 -2.646 0.049", "Si -1.189 -1.285 -2.734", "Si 0.599 -3.052 0.475", "O 0.914 -0.262 -0.778", "N 2.407 0.376 1.386", "O 0.471 2.172 -1.756", "O 2.113 3.106 2.051", "O 0.376 4.056 0.184", "H -2.196 -0.155 2.147", "H -2.505 1.213 0.214", "H -0.453 1.327 1.445", "H -2.976 -3.101 1.474", "H -4.118 -1.942 -0.238", "H -2.926 -3.919 -0.743", "H -2.243 -2.240 -3.181", "H -1.656 0.080 -3.117", "H 0.026 -1.561 -3.554", "H 1.877 -3.232 -0.271", "H -0.068 -4.383 0.532", "H 0.974 -2.700 1.876", "H 2.096 -0.197 2.177", "H 1.521 -0.693 -1.400", "H 2.297 1.388 1.634", "H 0.686 4.878 -0.225", "H 1.827 0.133 0.520", "H -0.354 2.109 -2.260", "H 0.631 1.248 -1.397", "H 1.472 3.490 1.398", "H 1.682 3.203 2.913", "H 0.390 3.381 -0.546", "H 3.396 0.174 1.209"], "intermediate 1": ["Si 0.514 -2.303 -2.243", "Si -0.734 -0.773 -0.982", "Si -2.386 0.481 -2.067", "Si -2.520 -2.653 -0.874", "Si -0.754 -0.889 1.359", "O 2.865 -0.128 0.257", "N 0.017 2.880 0.440", "O 1.554 2.940 2.789", "O 0.577 0.588 -0.962", "O 2.840 0.537 2.882", "H 0.665 -3.593 -1.508", "H 1.893 -1.860 -2.611", "H -0.184 -2.617 -3.523", "H -3.477 0.830 -1.111", "H -3.017 -0.290 -3.177", "H -1.914 1.773 -2.652", "H -2.763 -3.430 -2.142", "H -3.907 -2.204 -0.495", "H -2.247 -3.744 0.129", "H -0.050 -2.119 1.821", "H -2.154 -0.980 1.863", "H -0.119 0.260 2.068", "H 2.831 0.236 1.936", "H 2.982 -1.073 0.076", "H 0.189 3.707 -0.141", "H -0.973 2.869 0.709", "H 0.241 2.003 -0.113", "H 0.610 2.928 1.305", "H 2.234 3.630 2.821", "H 2.018 0.124 -0.207", "H 0.844 0.880 -1.848", "H 2.050 2.082 2.851", "H 2.273 -0.093 3.351"], "saddle 2": ["Si -1.133 -1.310 -2.709", "Si 0.475 -0.657 -1.145", "Si 0.191 1.728 -1.187", "Si 2.653 -0.882 -1.964", "Si 0.675 -3.562 -0.837", "O 0.157 -0.744 0.548", "N -2.382 0.121 1.482", "O 1.594 0.715 2.406", "O -2.194 2.849 2.017", "O 0.389 3.128 2.818", "H -2.364 -1.761 -1.999", "H -0.656 -2.440 -3.553", "H -1.556 -0.211 -3.630", "H -1.179 2.199 -0.811", "H 0.413 2.213 -2.584", "H 1.135 2.510 -0.332", "H 3.562 -1.388 -0.897", "H 2.706 -1.839 -3.102", "H 3.239 0.407 -2.443", "H 1.301 -4.244 0.366", "H -0.609 -4.357 -0.956", "H 1.484 -4.182 -1.952", "H 0.240 -1.671 0.846", "H -2.658 -0.390 2.327", "H -3.076 -0.052 0.748", "H -2.335 1.154 1.688", "H -1.448 -0.216 1.160", "H 2.487 0.816 2.044", "H 1.099 0.205 1.722", "H -1.254 2.984 2.309", "H -2.259 3.312 1.168", "H 0.847 2.259 2.682", "H 0.457 3.306 3.768"], "intermediate 2": ["Si -0.313 2.545 2.612", "Si 1.040 1.279 1.165", "Si 2.413 -0.123 2.465", "Si 2.418 2.729 -0.073", "Si 0.571 -2.705 0.124", "O 0.066 0.396 0.125", "N -1.339 -1.600 -3.168", "O -2.881 -2.148 -0.880", "O -2.675 0.387 0.163", "O -0.083 0.843 -2.565", "H -1.171 3.496 1.853", "H -1.203 1.663 3.416", "H 0.539 3.331 3.546", "H 3.398 -0.881 1.650", "H 3.177 0.757 3.395", "H 1.631 -1.082 3.288", "H 1.609 3.681 -0.881", "H 3.281 3.517 0.848", "H 3.296 1.965 -1.000", "H 0.939 -3.360 -1.199", "H -0.685 -3.524 0.418", "H 1.533 -3.449 1.032", "H -0.616 -2.318 -3.283", "H 0.259 -0.656 0.125", "H -1.908 -1.562 -4.020", "H -1.945 -1.842 -2.344", "H -0.882 -0.669 -3.002", "H -2.277 -2.687 -0.339", "H -2.865 -1.255 -0.451", "H -2.961 0.462 1.086", "H -1.689 0.443 0.196", "H -0.648 1.616 -2.717", "H -0.030 0.753 -1.582"], "saddle 3": ["Si -1.666 1.941 2.554", "Si -1.652 1.053 0.375", "Si -3.474 -0.432 0.194", "Si -1.995 2.804 -1.158", "Si -0.415 -2.719 -0.580", "O -0.203 0.289 0.072", "N 3.106 -1.839 0.562", "O 1.768 0.226 1.929", "O 1.481 1.171 -1.868", "O 3.303 -0.849 -2.047", "H -1.503 0.867 3.571", "H -0.564 2.925 2.745", "H -2.956 2.638 2.815", "H -3.550 -1.087 -1.139", "H -4.720 0.365 0.380", "H -3.456 -1.489 1.240", "H -1.989 2.296 -2.558", "H -3.308 3.457 -0.905", "H -0.934 3.842 -1.044", "H 0.779 -3.573 -0.181", "H -1.527 -3.554 0.020", "H -0.537 -3.124 -2.035", "H 2.672 -1.075 1.136", "H -0.283 -0.822 -0.166", "H 3.999 -2.128 0.973", "H 3.254 -1.489 -0.418", "H 2.467 -2.644 0.533", "H 2.245 1.070 1.897", "H 1.040 0.316 1.262", "H 0.948 1.251 -2.673", "H 0.847 0.864 -1.171", "H 4.160 -0.461 -2.281", "H 2.666 -0.089 -2.033"], "the products' complex": ["Si 1.501 -3.379 -0.356", "Si 1.008 -1.186 0.374", "Si 1.090 -1.266 2.731", "Si 2.841 0.128 -0.335", "Si 0.381 3.253 0.744", "O -0.420 -0.663 -0.190", "N -0.920 0.832 -2.319", "O -2.123 -2.439 -1.227", "O -3.027 2.183 -0.942", "O -2.278 0.605 1.160", "H 1.549 -3.470 -1.843", "H 0.484 -4.363 0.112", "H 2.825 -3.827 0.162", "H 2.402 -1.806 3.189", "H 0.914 0.074 3.356", "H 0.025 -2.153 3.281", "H 2.767 0.412 -1.797", "H 2.928 1.442 0.362", "H 4.123 -0.588 -0.080", "H 0.401 2.130 1.707", "H 0.493 2.734 -0.639", "H 1.524 4.159 1.017", "H -2.814 1.662 -0.124", "H -0.132 1.419 -2.610", "H -0.631 0.198 -1.497", "H -1.231 0.269 -3.115", "H -1.700 1.436 -1.982", "H -1.483 -1.802 -0.803", "H -2.230 -3.151 -0.580", "H -2.870 3.108 -0.701", "H -0.888 4.010 0.885", "H -1.550 0.091 0.691", "H -2.958 -0.053 1.371"], "saddle 4": ["Si -1.852 1.071 0.126", "Si -0.876 -1.040 -0.465", "Si -1.720 -2.435 1.208", "Si -1.873 -1.447 -2.540", "Si 0.588 -3.508 -1.118", "O 0.727 -0.417 -0.344", "N 1.469 0.467 2.264", "O 1.559 1.837 -1.704", "O 1.247 3.236 2.384", "O 0.967 4.037 -0.199", "H -1.409 1.621 1.446", "H -3.335 0.910 0.229", "H -1.632 2.167 -0.865", "H -0.685 -2.632 2.262", "H -2.925 -1.883 1.898", "H -2.087 -3.775 0.674", "H -2.497 -2.796 -2.583", "H -2.940 -0.455 -2.879", "H -0.863 -1.371 -3.633", "H 1.832 -3.548 -1.987", "H -0.292 -4.482 -1.865", "H 1.043 -4.383 0.033", "H 0.799 0.046 2.917", "H 1.367 -1.117 -0.582", "H 1.409 1.517 2.324", "H 1.605 4.721 -0.452", "H 1.244 0.150 1.295", "H 1.080 1.837 -2.547", "H 1.241 1.030 -1.234", "H 1.175 3.568 1.451", "H 2.039 3.661 2.746", "H 1.182 3.257 -0.773", "H 2.414 0.158 2.514"]}, "run_times": ["search by a learned potential (OrbMol-v2) plus a model of solvation, 3 runs (33 atoms): 697 to 1,111 s each on 32 vCPUs (AMD EPYC, Intel Xeon).", "convergence of saddles, with the descents to their ends, by B3LYP-D4 in C-PCM water, in PySCF, 12 runs (33 atoms): 732 to 3,427 s each on 16 vCPUs (AMD EPYC, Intel Xeon).", "relaxation of the lowest candidates by B3LYP-D4 in C-PCM water, in PySCF, 7 runs (33 atoms): 52 to 934 s each on 16 vCPUs (AMD EPYC, Intel Xeon).", "vibrations by B3LYP-D4 in C-PCM water, in PySCF, 8 runs (33 atoms): 736 to 1,970 s each on 32 vCPUs (AMD EPYC, Intel Xeon).", "def2-TZVPD single points in PySCF, in four functionals in SMD water, and in ωB97M-V also in C-PCM and a vacuum, 11 runs (33 atoms): 672 to 1,127 s each on 8 vCPUs (AMD EPYC, Intel Xeon).", "search by a learned potential (OrbMol-v2) plus a model of solvation, 3 runs (15 to 17 atoms): 20 to 433 s each on 16 vCPUs (AMD EPYC).", "relaxation of the lowest candidates by B3LYP-D4 in C-PCM water, in PySCF (17 atoms): 21 s on 8 vCPUs (AMD EPYC).", "vibrations by B3LYP-D4 in C-PCM water, in PySCF, 2 runs (15 to 17 atoms): 125 to 277 s each on 16 vCPUs (AMD EPYC).", "relaxation of the lowest candidates by B3LYP-D4 in C-PCM water, in PySCF, 4 runs (3 to 16 atoms): 15 to 155 s each on 4 vCPUs (AMD EPYC).", "vibrations by B3LYP-D4 in C-PCM water, in PySCF, 3 runs (3 to 16 atoms): 7 to 267 s each on 4 vCPUs (AMD EPYC).", "search by a learned potential (OrbMol-v2) plus a model of solvation, 2 runs (3 to 5 atoms): 10 to 16 s each on 4 vCPUs (AMD EPYC).", "def2-TZVPD single points in PySCF, in four functionals in SMD water, and in ωB97M-V also in C-PCM and a vacuum, 5 runs (3 to 17 atoms): 18 to 159 s each on 4 vCPUs (AMD EPYC)."]}